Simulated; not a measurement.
{"property": "core-level binding energies and their shifts (XPS)", "molecule": "MoOCl4", "molecule_name": "tetrachlorooxomolybdenum", "structure_from": "One conformer of a single free molecule, which r²SCAN+rVV10 in our DFT code relaxed from the learned potential OrbMol's. Some such vapours are largely dimers, and some of these compounds may never have been made.", "series": ["Core levels of compounds of Mo, as free molecules, changing the ligands"], "definition": "A binding energy is the energy that takes one electron out of that atom's core shell, with the other electrons relaxed and the nuclei held, as in the main line of an X-ray photoelectron spectrum (XPS). It counts from the vacuum level. A shift is this line less the other, so that a positive one is a higher binding energy. Its initial-state part is the change in the depth of the shell's Kohn–Sham level without a hole, and its final-state part is the rest, which is negative where the hole is better screened. Satellites, multiplets and vibrations are left out.", "method": "Plane-wave PAW DFT in VASP 6.6.1, in r²SCAN, HSE06, RPBE and PBEsol, all on that one structure, with a cutoff of 450 eV, real-space projectors, Gaussian smearing of 0.05 eV and a cube 15 Å wide, with the Coulomb kernel cut off. The PAW files are Mo_sv, O and Cl_GW. Each energy is the difference of two self-consistent total energies, with and without the hole (ΔSCF). The hole is spherical and has no spin, and the rest of the core is frozen. The runs have no spin. The electron leaves the molecule. With a hole the bands' fillings are held, with few or no empty bands, so VASP's warnings of too few bands and of their order are expected. The energy is minimised until a step gains under 3 meV, or for at most 40 steps (twice, if those still gain over 30), in PBEsol from the ground state's orbitals, and then in each other functional from the last one's. That aims at the state which grows out of the ground state, though where the hole pulls an empty level down, electrons can drift into it. Charges are Bader's, from critic2, and count the hole's own. They're only a rough guide to a shift, since a hole makes its atom's basin swell, and the border between two atoms of one element moves easily.", "scale": "", "known_errors": "Our lab check was on free molecules. r²SCAN missed 90 measured shifts between two gases or two atoms of one by 0.14 eV on average, or 7% of their mean size (HSE06 by 0.16 eV, RPBE by 0.21 eV and PBEsol by 0.17 eV), and by 0.8 at most, and had the right sign in 86 of the 86 of 0.2 eV or more. That met our own marks. It didn't cover all of this molecule's elements. A transition metal's own line in a compound is less sure: r²SCAN missed 6 measured shifts of Ti, Cr, Fe and Co between gases by 0.45 eV on average, or 18% (HSE06 by 0.30 eV). The scale of Mo is set in a metallic crystal, and carries over to other materials less well. On such scales r²SCAN's binding energies of gases were off from measurements by -0.1 to +0.1 eV for Sn, -1.2 to -0.3 eV for Ti, -1.1 to -0.3 eV for Cr, +0.3 to +0.4 eV for Fe and +0.2 to +0.9 eV for Co (at most 0.3%), and no other element was tested. A distance between such a line and another element's has that error too, and shifts between like compounds should be surer. On the molecules by which we chose the PAW files, r²SCAN's shifts differed on average from those of all-electron PySCF, whose whole core relaxes, by 0.17 eV for Mo (3%; 4 molecules; 0.04 eV in the final-state part alone), 0.03 eV for O (2%; 8 molecules; 0.05 eV in the final-state part alone) and 0.09 eV for Cl (3%; 7 molecules; 0.03 eV in the final-state part alone). A line also depends on its structure: bonds 0.02 Å shorter moved one molecule's Hf 4f by 0.22 eV.", "second_code": "PySCF repeated the shifts on the same structures, also with a spherical hole that has no spin, but always in the line's own shell, and with the whole core relaxed. Its r²SCAN has all electrons, scalar relativity (X2C), and Dyall's triple-zeta basis, with its core functions on the hole's atom. That missed 84 of our check's measured shifts by 0.14 eV on average, or 7%, where VASP's r²SCAN missed them by 0.13.", "lines": [{"line": "Mo 3d5/2", "atom": "Mo1", "which_is": "Mo bonded to O and 4 Cl", "atoms_like_it_with_itself": 1, "bond_lengths_ang": {"O": [1.65], "Cl": [2.29, 2.29, 2.29, 2.29]}, "doubt": "The functionals differ by over 1 eV, which is far more than usual.", "binding_energy_eV": {"r²SCAN": 240.08, "HSE06": 240.79, "RPBE": 239.56, "PBEsol": 239.53}, "shifts": [{"from": "free Mo(CO)6's Mo bonded to 6 C", "eV": {"r²SCAN": 5.23, "HSE06": 5.94, "RPBE": 4.85, "PBEsol": 4.74}, "initial-state_part_in_r²SCAN_eV": 4.94, "final-state_part_in_r²SCAN_eV": 0.29}], "that_shift_in_PySCF": {"eV": {"r²SCAN": 5.15}}, "in_r²SCAN": {"bader_charge_without_and_with_the_hole_e": [2.35, 1.98]}}, {"line": "O 1s", "atom": "O2", "which_is": "O bonded to Mo", "atoms_like_it_with_itself": 1, "bond_lengths_ang": {"Mo": [1.65]}, "binding_energy_eV": {"r²SCAN": 539.12, "HSE06": 539.22, "RPBE": 538.92, "PBEsol": 539.12}, "shifts": [{"from": "free H2O's O bonded to 2 H", "eV": {"r²SCAN": -0.78, "HSE06": -0.68, "RPBE": -0.98, "PBEsol": -0.79}, "initial-state_part_in_r²SCAN_eV": 2.78, "final-state_part_in_r²SCAN_eV": -3.56}], "that_shift_in_PySCF": {"eV": {"r²SCAN": -0.77}}, "in_r²SCAN": {"bader_charge_without_and_with_the_hole_e": [-0.65, -0.44]}}, {"line": "Cl 2p3/2", "atom": "Cl3", "which_is": "Cl bonded to Mo", "atoms_like_it_with_itself": 4, "bond_lengths_ang": {"Mo": [2.29]}, "binding_energy_eV": {"r²SCAN": 205.79, "HSE06": 205.84, "RPBE": 205.68, "PBEsol": 205.81}, "shifts": [{"from": "free HCl's Cl bonded to H", "eV": {"r²SCAN": -1.6, "HSE06": -1.55, "RPBE": -1.71, "PBEsol": -1.58}, "initial-state_part_in_r²SCAN_eV": 0.39, "final-state_part_in_r²SCAN_eV": -1.99}], "that_shift_in_PySCF": {"eV": {"r²SCAN": -1.58}}, "in_r²SCAN": {"bader_charge_without_and_with_the_hole_e": [-0.42, 0.13]}}], "agreement_of_the_functionals": {"shifts_whose_sign_they_agree_on": 3, "shifts_whose_sign_they_disagree_on": 0, "their_mean_span": "0.55 eV, or 22% of the shifts' mean size"}, "structure": {"about": "In Å. The atoms with lines are numbered.", "atoms": ["Mo1 0.00 0.00 0.00", "O2 -1.28 -0.09 -1.04", "Cl3 -0.51 1.78 1.35", "Cl -0.61 -1.33 1.76", "Cl 1.37 -1.72 -0.65", "Cl 1.48 1.39 -1.05"]}, "run_times": ["a molecule's ground state and core hole in PySCF, in r²SCAN, 3 runs (6 atoms): 84 to 152 s each on 16 vCPUs (AMD EPYC, Intel Xeon)."]}